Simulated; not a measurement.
{"formula": "ScAu", "space_group": "Cmcm", "property": "electric field gradients and quadrupole couplings", "method": {"name": "r²SCAN", "program": "dft", "known_error": "These runs use's own PAW data, which differ from the ground state's."}, "notes": ["The gradients are for atoms at rest. Vzz is the tensor's principal value of largest size. A coupling is the size of eQVzz/h, for the isotope's tabulated quadrupole moment Q (Stone, IAEA, INDC(NDS)-0833, 2021).", "Spin–orbit coupling is left out, which can move the gradients at and beside Au. In our tests it moved some heavy elements' by next to nothing, and Bi's in Bi₂Se₃ by over half."], "caution": "Some of these results are doubtful; see the notes after them.", "structure": {"cell": {"a": 3.39, "b": 10.491, "c": 4.489}, "sites": [["Sc", "4c", 0, 0.1422, 0.25], ["Au", "4c", 0, 0.4114, 0.25]], "relaxed_in": "r²SCAN", "starting_structure": "a calculated one from the Alexandria database"}, "values": {"sites": {"Sc": {"Vzz_1e21_V_per_m2": 0.73, "asymmetry": 0.13, "isotope": "45Sc", "quadrupole_coupling_size_MHz": 3.87, "highest_NQR_line_MHz": 0.829}, "Au": {"Vzz_1e21_V_per_m2": 26.3, "asymmetry": 0.08, "Vzz_axis": "along a", "isotope": "197Au", "quadrupole_coupling_size_MHz": 348, "highest_NQR_line_MHz": 174}}}, "ground_state": {"method": "r²SCAN", "program": "dft", "energy_above_hull_meV_per_atom": 0, "magnetic_order": "none"}, "notes_on_the_results": {"notes": ["By Löwdin's projections in the DFT code, Au's d orbitals hold 9.58 electrons, and dxy + dx²−y² − (dxz + dyz)/2 − dz² is −0.04, with z along the axis of Vzz. These counts move charge from anions to cations, so they compare only between sites with like neighbours, and to about 0.03 electron. A positive imbalance makes Vzz more positive, but uneven p orbitals, which aren't counted, often outweigh it.", "The gradient at Au is less sure than the known error says. Those of linear gold(I) were 11 to 38% too small, and those of square-planar gold(III) up to 1.9 mm/s off, most of all where the measured one is near zero.", "At Sc, a coarser mesh of k-points may change the gradient by up to a quarter, or by 0.04 × 10²¹ V/m² where it is small."]}, "run_times": {"this_property": ["r²SCAN single point with electric field gradients (4 atoms, 12,342 k-points): 1.9 min on 4 vCPUs (Intel Xeon).", "r²SCAN single point with electric field gradients on a coarser k-mesh as a check (4 atoms, 5,040 k-points): 51 s on 4 vCPUs (Intel Xeon).", "r²SCAN single point (4 atoms, 2,700 k-points): 38 s on 4 vCPUs (Intel Xeon).", "Together these used 14 vCPU-minutes."]}}